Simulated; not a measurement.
{"formula": "YNb2Co9", "space_group": "R-3m", "property": "magnetic ground state among collinear orders", "method": {"name": "r²SCAN", "program": "dft", "known_error": "On metals of V to Ni other than oxides and halides in our tests, it told rightly whether a magnet has a net moment or is an antiferromagnet in 82 of 96, made strong magnets' net moments 14% too large on average, and gave moments to 13 of 22 that have no magnetic order. Its competing phases and elements may have used any of our builds. Put on one zero, their energies agreed within 0.13 meV per atom in nine of ten, but about one magnetic run in fifty ended in another state."}, "notes": ["The moments are spins alone, and a site's is that within a sphere whose radius is about 0.4 of its atom's shortest bond.", "A label such as Co1 counts that element's sites, in the structure's order.", "Moments that are too large can reverse the polarisation's sign, as they do in iron.", "r²SCAN puts the magnetic metals Cr, Fe and Co too low in energy beside many of their compounds, so one that has been made can seem unstable, most of all where that element is among its competing phases.", "In our tests r²SCAN made most magnetic metals' net moments too large, a few by over half. A weak moment can be several times too large, and even a large one may not be real."], "caution": "Some of these results are doubtful; see the notes after them.", "structure": {"cell": {"a": 4.836, "c": 23.547}, "sites": [["Y", "3a", 0, 0, 0], ["Nb", "6c", 0, 0, 0.1452], ["Co", "3b", 0, 0, 0.5], ["Co", "6c", 0, 0, 0.3328], ["Co", "18h", 0.1655, 0.8345, 0.2482]], "relaxed_in": "r²SCAN", "starting_structure": "a calculated one from the Alexandria database"}, "values": {"magnetic_order": "ferromagnetic", "kind_of_order_is_decided_in_this_method": true, "net_moment_μB_per_formula_unit": 14.33, "magnetisation_T": 1.05, "site_moments_μB": {"Y": -0.22, "Nb": 0.05, "Co1": 1.83, "Co2": 1.82, "Co3": 1.74}, "spin_polarisation_at_fermi_level_percent": -49, "list_of_orders": [{"order": "parallel spins", "energy_meV_per_magnetic_atom": -1.4}, {"order": "spins opposed in none of the Co1–Co3 pairs at 2.38 Å, 2/3 of the Co3–Co3 pairs at 2.40 Å, 1/3 of the Co2–Co3 pairs at 2.43 Å and none at 2.46 Å", "energy_meV_per_magnetic_atom": 80}, {"order": "spins opposed in none of the Co1–Co3 pairs at 2.38 Å, none of the Co3–Co3 pairs at 2.40 Å, none of the Co2–Co3 pairs at 2.43 Å and all at 2.46 Å", "energy_meV_per_magnetic_atom": 88}, {"order": "spins opposed in all of the Co1–Co3 pairs at 2.38 Å, none of the Co3–Co3 pairs at 2.40 Å, all of the Co2–Co3 pairs at 2.43 Å and all at 2.46 Å", "energy_meV_per_magnetic_atom": 168}]}, "ground_state": {"method": "r²SCAN", "program": "dft", "energy_above_hull_meV_per_atom": 44}, "notes_on_the_results": {"notes": ["By their coarse meshes of k-points, the list's energies can be several meV off.", "The polarisation is averaged over about 0.1 eV, and is negative since it favours the minority spin.", "This is the lowest state found from 15 collinear starts. The list's distances and energies, per Co, are from rougher runs with fewer k-points, on the structure relaxed from parallel spins. With the two compared states relaxed and with the full k-points, the best other state lies 52 meV per Co higher. The list leaves out further states, from +89 up.", "The best other state, which lay at +80 meV per Co in the rougher runs, has relaxed into a structure that differs from the ground state's by a strain of up to 3.0% and shifts of up to 0.14 Å. A start with parallel spins that is relaxed from there reaches no clearly lower form."]}}